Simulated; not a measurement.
{"material": "amorphous Zr₀.₈Ga₀.₂O₁.₉ on monolayer MoS₂", "family": "amorphous insulators on monolayer channels", "design": {"channel": "MoS2", "host": "Zr", "guest": "Ga", "share": 0.2, "nitrogen": 0}, "what": "one periodic stack of amorphous Zr₀.₈Ga₀.₂O₁.₉ and monolayer MoS₂, with two interfaces", "formula": "Ga8Mo12Zr32H8O80S24", "method": "A stack is periodic, with one perfect trigonal prismatic sheet of 12 formula units between the two faces of a film of the insulator. The film was melted and quenched alone by the learned potential PET-MAD, with every mass set to 25 u, and four hydrogens on each face, which extra anions balance (two H₂O in an oxide). Restraints kept it within 21 Å, the anions apart, and each hydrogen on an anion near its face. That potential, with D3's dispersion, laid the sheet on the film and set the stack's height. Then r²SCAN+rVV10 relaxed its atoms for up to about eight steps at Γ, and r²SCAN at one other k-point lined up the sheet and the film's middle by the potentials at their atoms. The insulator's edges are medians over 6 cells of the glass alone, which PET-MAD quenched and r²SCAN relaxed. They are from PBE0 with 1/ε∞ of exact exchange, in one snapshot of PET-MAD's zero-point and 300 K vibrations. The sheet is cut from the 2H crystal, as r²SCAN+rVV10 relaxes that. Its edges are the free sheet's in HSE06, each moved as spin–orbit coupling moves r²SCAN's. The code is our DFT code, but for the crystal, the spin–orbit shifts and the glass's ε∞, which are VASP's.", "check_against_measurements": {"summary": "This method failed its check, against 20 barriers for holes by photoemission on MoS₂ and WS₂ of one or more layers. A change of insulator was 1.31 eV off (root mean square), where 0.5 was allowed and predicting no change gives 1.28. The values were 1.0 eV off, and the worst, one each of TiO₂ and ZnO, 2.5 eV. Three changes of channel on silica were 0.95 eV off, against 0.57. Six conduction edges by internal photoemission were from 0.4 eV too low to 1.4 eV too high. These figures are from before hydrogen was tethered to the anions in the melt. The channel's gap, which the barrier for electrons subtracts, is unchecked, as are the density, the permittivity and the bonds.", "properties": {}}, "caveats": ["The barriers rest on the dipoles of the film's faces, which the potential and the assumed amount of hydrogen set, and the standard errors leave that out. The potential feels no long-range field, and nothing keeps a film unpolarised. So a stack's barriers are for the film's middle, between faces whose own can differ by 2 eV. An insulator that is grown on a sheet may meet it quite differently, and its screening of the sheet's gap isn't included.", "A stack has a gap if r²SCAN gives it over 0.3 eV at its one k-point. The others are averaged in, and the mean is unsound if they are the majority.", "By our own rule, a cell is partly crystallised if its cations' strongest Bragg peak is over half a perfect crystal's. Glassy ones have 0.15 to 0.4 of it, and some lie between.", "The hybrid's gaps of these glasses can miss those of real films by about 2 eV either way. Silica's is 9.9 eV against a measured 8.9 (Afanas'ev and Stesmans, 2000).", "The quick quench leaves defects in some films, such as molecules of water, or silicon with under four anions."], "against_photoemission": "This very pair wasn't compared. In the check's ZrO₂ on monolayer MoS₂, the barrier for holes is 1.51 eV below one group's measured value. In the check's ZrO₂ on multilayer MoS₂, the barrier for holes is 0.23 eV above one group's measured value. Those two groups' measurements conflict by about 1.7 eV, once the calculated change with thickness is allowed for. This design may miss by another amount.", "this_stack": {"electron_barrier_ev": 2.016, "hole_barrier_ev": 1.428, "r2scan_gap_at_one_k_point_ev": 2.102}, "mean_of_all_stacks": {"electron_barrier_ev": 1.73, "hole_barrier_ev": 1.715, "percent_with_a_gap": 100.0}, "partly_crystallised": false, "strongest_bragg_peak_of_the_cations": 0.247, "closest_pair_across_without_hydrogen": {"atoms": "S–O", "angstrom": 2.86}, "hydrogens_on_no_anion": 0, "oxygens_with_two_or_more_hydrogens": 1, "quench_ps": 14.7, "structure_from_learned_potential": {"lattice_angstrom": [[11.0, 0.0, 0.0], [-5.5, 9.526, 0.0], [0.0, 0.0, 23.821]], "sites_fractional": [["Mo", 0.1549, 0.6597, 0.0631], ["S", 0.8238, 0.3266, 0.9974], ["S", 0.8228, 0.3276, 0.128], ["Mo", 0.3226, 0.9952, 0.0635], ["S", 0.9899, 0.6614, 0.9974], ["S", 0.9882, 0.66, 0.1281], ["Mo", 0.1555, 0.16, 0.0636], ["S", 0.8238, 0.8279, 0.9974], ["S", 0.8215, 0.826, 0.1277], ["Mo", 0.3224, 0.4942, 0.0627], ["S", 0.9897, 0.1603, 0.9981], ["S", 0.9877, 0.1598, 0.129], ["Mo", 0.4905, 0.8275, 0.0632], ["S", 0.1556, 0.4932, 0.9978], ["S", 0.1561, 0.4938, 0.1283], ["Mo", 0.4904, 0.3267, 0.0624], ["S", 0.1563, 0.9944, 0.9982], ["S", 0.1557, 0.994, 0.1289], ["Mo", 0.6562, 0.6598, 0.0622], ["S", 0.3221, 0.3269, 0.9978], ["S", 0.3247, 0.3293, 0.1281], ["Mo", 0.8227, 0.9935, 0.0629], ["S", 0.4886, 0.6604, 0.9974], ["S", 0.4893, 0.6604, 0.1277], ["Mo", 0.6567, 0.1601, 0.0627], ["S", 0.3246, 0.8295, 0.9998], ["S", 0.3216, 0.827, 0.128], ["Mo", 0.8235, 0.4933, 0.0622], ["S", 0.4895, 0.1596, 0.9976], ["S", 0.4909, 0.1609, 0.128], ["Mo", 0.9895, 0.8272, 0.063], ["S", 0.6568, 0.4932, 0.9967], ["S", 0.6575, 0.4929, 0.1269], ["Mo", 0.9892, 0.3266, 0.0632], ["S", 0.6568, 0.9936, 0.9976], ["S", 0.6565, 0.9941, 0.1281], ["O", 0.0297, 0.333, 0.3205], ["O", 0.7231, 0.7404, 0.4603], ["Zr", 0.6531, 0.3044, 0.579], ["O", 0.2924, 0.1017, 0.4538], ["O", 0.8929, 0.6551, 0.6137], ["Ga", 0.4921, 0.4647, 0.258], ["O", 0.1272, 0.2426, 0.7541], ["Zr", 0.0007, 0.4923, 0.5185], ["Zr", 0.3175, 0.778, 0.5569], ["O", 0.531, 0.5982, 0.6818], ["O", 0.0332, 0.2831, 0.6533], ["Zr", 0.3641, 0.0164, 0.3881], ["O", 0.4996, 0.103, 0.3153], ["O", 0.3825, 0.853, 0.3594], ["Zr", 0.6009, 0.9862, 0.3303], ["O", 0.8047, 0.0695, 0.3627], ["Zr", 0.0159, 0.8355, 0.3198], ["O", 0.0172, 0.0153, 0.4596], ["O", 0.7496, 0.6017, 0.7178], ["O", 0.0714, 0.0762, 0.6223], ["O", 0.2621, 0.0477, 0.6644], ["O", 0.9278, 0.9701, 0.7747], ["O", 0.123, 0.5934, 0.5905], ["Zr", 0.9885, 0.5631, 0.666], ["O", 0.5405, 0.3224, 0.6493], ["O", 0.1851, 0.5696, 0.3768], ["Zr", 0.7035, 0.3366, 0.4407], ["Zr", 0.3887, 0.6803, 0.6968], ["Ga", 0.1768, 0.4225, 0.7535], ["O", 0.5802, 0.4591, 0.3261], ["O", 0.6363, 0.6184, 0.228], ["O", 0.5739, 0.1155, 0.4167], ["O", 0.7782, 0.4569, 0.5185], ["O", 0.9815, 0.6386, 0.3172], ["O", 0.4007, 0.8584, 0.6564], ["Zr", 0.3214, 0.2155, 0.6142], ["O", 0.4267, 0.5707, 0.4001], ["O", 0.5841, 0.8457, 0.7187], ["O", 0.6475, 0.5921, 0.5646], ["O", 0.9398, 0.6994, 0.8438], ["O", 0.1712, 0.5273, 0.6901], ["O", 0.4991, 0.0876, 0.7409], ["Ga", 0.7222, 0.7669, 0.2737], ["O", 0.2141, 0.2986, 0.419], ["O", 0.4625, 0.2635, 0.5469], ["Zr", 0.6303, 0.5828, 0.3959], ["O", 0.2127, 0.6199, 0.4924], ["O", 0.9576, 0.8714, 0.5445], ["Zr", 0.1301, 0.9093, 0.4869], ["O", 0.3692, 0.5419, 0.7669], ["O", 0.5957, 0.88, 0.4112], ["O", 0.0941, 0.4784, 0.8095], ["Zr", 0.0653, 0.88, 0.6213], ["O", 0.8324, 0.3661, 0.7049], ["Zr", 0.3573, 0.3182, 0.4859], ["O", 0.2187, 0.9034, 0.5611], ["O", 0.8232, 0.0871, 0.5978], ["O", 0.5358, 0.38, 0.4388], ["Zr", 0.9664, 0.47, 0.3544], ["O", 0.371, 0.6423, 0.6067], ["Zr", 0.8176, 0.6591, 0.5096], ["Zr", 0.9747, 0.1064, 0.5442], ["O", 0.1452, 0.8809, 0.7745], ["Zr", 0.0015, 0.1028, 0.7005], ["O", 0.7802, 0.7588, 0.3503], ["O", 0.3087, 0.1607, 0.3488], ["O", 0.0467, 0.3265, 0.5373], ["O", 0.4513, 0.8988, 0.247], ["O", 0.8005, 0.0317, 0.4868], ["O", 0.4805, 0.759, 0.5041], ["Zr", 0.1308, 0.6956, 0.8097], ["Zr", 0.2423, 0.4316, 0.354], ["O", 0.3306, 0.4579, 0.2793], ["O", 0.3036, 0.7589, 0.7598], ["O", 0.9787, 0.6195, 0.748], ["O", 0.2981, 0.3621, 0.6465], ["O", 0.5527, 0.3703, 0.7751], ["O", 0.8763, 0.3975, 0.599], ["O", 0.7025, 0.7338, 0.7974], ["Zr", 0.3632, 0.7171, 0.4261], ["O", 0.1827, 0.9431, 0.2717], ["O", 0.4553, 0.2775, 0.2474], ["O", 0.7884, 0.56, 0.4246], ["O", 0.8043, 0.0798, 0.709], ["O", 0.1434, 0.1919, 0.2543], ["Zr", 0.6201, 0.2827, 0.7189], ["Zr", 0.7299, 0.9336, 0.7795], ["O", 0.5724, 0.7868, 0.2999], ["Zr", 0.5966, 0.9977, 0.4855], ["Ga", 0.2756, 0.1347, 0.2717], ["O", 0.6757, 0.2039, 0.5111], ["O", 0.0038, 0.022, 0.3536], ["O", 0.132, 0.8838, 0.3944], ["Zr", 0.8207, 0.933, 0.4166], ["O", 0.6524, 0.8078, 0.6066], ["O", 0.2028, 0.7177, 0.8852], ["O", 0.1982, 0.1869, 0.5398], ["Ga", 0.5783, 0.2924, 0.3112], ["Zr", 0.7254, 0.6852, 0.6439], ["O", 0.3562, 0.8911, 0.4677], ["O", 0.9226, 0.4099, 0.4369], ["O", 0.1318, 0.7757, 0.6682], ["Zr", 0.1945, 0.4341, 0.6021], ["Zr", 0.3086, 0.9302, 0.7191], ["O", 0.7441, 0.0703, 0.2629], ["Zr", 0.6256, 0.963, 0.6406], ["Zr", 0.9094, 0.7677, 0.7653], ["Ga", 0.5129, 0.6508, 0.5558], ["O", 0.9058, 0.8586, 0.68], ["Zr", 0.5583, 0.5472, 0.7604], ["Ga", 0.8527, 0.2475, 0.6487], ["O", 0.0163, 0.6931, 0.4936], ["O", 0.7483, 0.3433, 0.3485], ["O", 0.5182, 0.9558, 0.5652], ["Ga", 0.158, 0.1137, 0.4006], ["Zr", 0.9263, 0.1103, 0.2911], ["O", 0.8984, 0.9112, 0.2605], ["O", 0.6929, 0.0124, 0.845], ["O", 0.6519, 0.1667, 0.6394], ["O", 0.3631, 0.4688, 0.534], ["H", 0.5059, 0.9625, 0.2173], ["H", 0.5, 0.7566, 0.2716], ["H", 0.1982, 0.2946, 0.2508], ["H", 0.3689, 0.9083, 0.2524], ["H", 0.1165, 0.4569, 0.8459], ["H", 0.6454, 0.0381, 0.872], ["H", 0.9474, 0.7461, 0.8788], ["H", 0.2364, 0.7334, 0.923]]}, "structure_after_r2scan": {"lattice_angstrom": [[11.0, 0.0, 0.0], [-5.5, 9.526, 0.0], [0.0, 0.0, 23.821]], "sites_fractional": [["Mo", 0.1233, 0.6378, 0.0672], ["S", 0.7911, 0.3047, 0.0008], ["S", 0.7907, 0.3056, 0.1321], ["Mo", 0.2906, 0.9729, 0.0672], ["S", 0.9585, 0.6393, 0.0009], ["S", 0.9562, 0.6383, 0.1324], ["Mo", 0.1242, 0.139, 0.0667], ["S", 0.7919, 0.8059, 0.0005], ["S", 0.7904, 0.8051, 0.1312], ["Mo", 0.2911, 0.4727, 0.0664], ["S", 0.9582, 0.1393, 0.0009], ["S", 0.9576, 0.1386, 0.1325], ["Mo", 0.4585, 0.8053, 0.0672], ["S", 0.1239, 0.4723, 0.0011], ["S", 0.1244, 0.4714, 0.1326], ["Mo", 0.4581, 0.305, 0.0657], ["S", 0.1247, 0.9726, 0.0011], ["S", 0.1236, 0.9727, 0.1326], ["Mo", 0.6243, 0.6385, 0.0658], ["S", 0.2906, 0.3056, 0.0008], ["S", 0.2927, 0.3064, 0.1315], ["Mo", 0.7917, 0.9725, 0.0662], ["S", 0.4573, 0.6394, 0.0007], ["S", 0.4584, 0.6382, 0.1321], ["Mo", 0.6244, 0.1384, 0.0664], ["S", 0.2919, 0.8065, 0.0036], ["S", 0.2898, 0.8047, 0.1325], ["Mo", 0.791, 0.4719, 0.066], ["S", 0.4573, 0.1374, 0.0008], ["S", 0.4582, 0.1392, 0.1321], ["Mo", 0.958, 0.8058, 0.0666], ["S", 0.6246, 0.4719, 0.0001], ["S", 0.6239, 0.4711, 0.1307], ["Mo", 0.9577, 0.3052, 0.0667], ["S", 0.6242, 0.9715, 0.001], ["S", 0.6258, 0.9724, 0.132], ["O", 0.039, 0.3423, 0.3209], ["O", 0.73, 0.7495, 0.461], ["Zr", 0.6627, 0.3113, 0.5788], ["O", 0.2975, 0.1113, 0.4568], ["O", 0.9035, 0.6554, 0.6138], ["Ga", 0.5004, 0.4763, 0.2589], ["O", 0.1408, 0.2427, 0.7472], ["Zr", 0.01, 0.499, 0.5181], ["Zr", 0.3273, 0.7825, 0.5572], ["O", 0.544, 0.605, 0.6821], ["O", 0.0469, 0.2753, 0.64], ["Zr", 0.3723, 0.028, 0.3888], ["O", 0.5064, 0.1158, 0.3157], ["O", 0.3894, 0.8654, 0.3595], ["Zr", 0.609, 0.9998, 0.3311], ["O", 0.812, 0.0792, 0.3635], ["Zr", 0.0246, 0.8475, 0.3193], ["O", 0.0284, 0.0287, 0.463], ["O", 0.7595, 0.6023, 0.717], ["O", 0.08, 0.0691, 0.6165], ["O", 0.2614, 0.0494, 0.6686], ["O", 0.9402, 0.9716, 0.7715], ["O", 0.1355, 0.5927, 0.589], ["Zr", 0.0036, 0.5617, 0.6645], ["O", 0.551, 0.325, 0.6503], ["O", 0.1943, 0.58, 0.3762], ["Zr", 0.7141, 0.3453, 0.4398], ["Zr", 0.3967, 0.6775, 0.6944], ["Ga", 0.188, 0.4214, 0.7513], ["O", 0.5899, 0.4704, 0.3262], ["O", 0.6443, 0.6301, 0.2287], ["O", 0.5838, 0.1236, 0.4153], ["O", 0.7885, 0.4623, 0.5179], ["O", 0.9892, 0.6512, 0.3171], ["O", 0.4076, 0.8569, 0.6545], ["Zr", 0.3315, 0.2187, 0.6167], ["O", 0.4365, 0.5826, 0.3978], ["O", 0.5918, 0.8505, 0.717], ["O", 0.6587, 0.5955, 0.5644], ["O", 0.9477, 0.6943, 0.842], ["O", 0.1783, 0.5232, 0.689], ["O", 0.5112, 0.0868, 0.7394], ["Ga", 0.7291, 0.7788, 0.2743], ["O", 0.2252, 0.3096, 0.4203], ["O", 0.4666, 0.2664, 0.5481], ["Zr", 0.6378, 0.5939, 0.396], ["O", 0.2254, 0.6297, 0.4917], ["O", 0.9662, 0.8663, 0.5422], ["Zr", 0.1377, 0.9097, 0.4861], ["O", 0.3791, 0.5405, 0.7654], ["O", 0.6032, 0.8888, 0.4105], ["O", 0.103, 0.4729, 0.8078], ["Zr", 0.0715, 0.8743, 0.6196], ["O", 0.8499, 0.3642, 0.7042], ["Zr", 0.3712, 0.3274, 0.4859], ["O", 0.2289, 0.9096, 0.5606], ["O", 0.8232, 0.0907, 0.5937], ["O", 0.546, 0.3884, 0.4381], ["Zr", 0.9771, 0.4816, 0.3535], ["O", 0.3836, 0.6437, 0.6042], ["Zr", 0.8264, 0.6642, 0.5083], ["Zr", 0.9837, 0.1234, 0.5445], ["O", 0.1548, 0.8775, 0.774], ["Zr", 0.0147, 0.0991, 0.6958], ["O", 0.7859, 0.7691, 0.3507], ["O", 0.314, 0.1708, 0.3505], ["O", 0.0483, 0.3345, 0.5292], ["O", 0.4477, 0.9076, 0.2479], ["O", 0.808, 0.0431, 0.4857], ["O", 0.4918, 0.7737, 0.5031], ["Zr", 0.1389, 0.6903, 0.8073], ["Zr", 0.2511, 0.44, 0.3546], ["O", 0.3372, 0.4655, 0.2795], ["O", 0.3123, 0.7574, 0.7579], ["O", 0.9878, 0.6192, 0.7457], ["O", 0.3185, 0.3742, 0.6451], ["O", 0.5659, 0.3711, 0.7738], ["O", 0.8855, 0.4007, 0.5979], ["O", 0.714, 0.7371, 0.7957], ["Zr", 0.3719, 0.7274, 0.4252], ["O", 0.1938, 0.955, 0.2725], ["O", 0.463, 0.2891, 0.2479], ["O", 0.7957, 0.57, 0.425], ["O", 0.8205, 0.0811, 0.7046], ["O", 0.15, 0.2002, 0.2554], ["Zr", 0.6354, 0.2828, 0.7187], ["Zr", 0.7415, 0.9366, 0.7757], ["O", 0.5797, 0.8015, 0.2984], ["Zr", 0.604, 0.0062, 0.4849], ["Ga", 0.2849, 0.1466, 0.2733], ["O", 0.6791, 0.2107, 0.5103], ["O", 0.0108, 0.0321, 0.3555], ["O", 0.1395, 0.8964, 0.3943], ["Zr", 0.8296, 0.9439, 0.4177], ["O", 0.6654, 0.8138, 0.6056], ["O", 0.2137, 0.718, 0.8828], ["O", 0.2134, 0.239, 0.5474], ["Ga", 0.59, 0.3051, 0.3101], ["Zr", 0.7353, 0.6865, 0.6435], ["O", 0.3619, 0.9016, 0.4665], ["O", 0.9298, 0.4192, 0.4349], ["O", 0.1454, 0.7754, 0.6663], ["Zr", 0.2172, 0.4323, 0.5915], ["Zr", 0.3166, 0.9296, 0.7178], ["O", 0.7521, 0.0842, 0.2638], ["Zr", 0.6319, 0.9681, 0.6393], ["Zr", 0.92, 0.7686, 0.7645], ["Ga", 0.5341, 0.6684, 0.5531], ["O", 0.9159, 0.8594, 0.6786], ["Zr", 0.5696, 0.5481, 0.7603], ["Ga", 0.8678, 0.2505, 0.6457], ["O", 0.0257, 0.6962, 0.4905], ["O", 0.7581, 0.3549, 0.3478], ["O", 0.5251, 0.9642, 0.5652], ["Ga", 0.1642, 0.1229, 0.4031], ["Zr", 0.9338, 0.1217, 0.2924], ["O", 0.9065, 0.9221, 0.2616], ["O", 0.705, 0.0216, 0.8407], ["O", 0.6638, 0.1737, 0.6392], ["O", 0.3892, 0.4931, 0.526], ["H", 0.4951, 0.9786, 0.2194], ["H", 0.5083, 0.7735, 0.2696], ["H", 0.2046, 0.3029, 0.2514], ["H", 0.3621, 0.9092, 0.2572], ["H", 0.1192, 0.4469, 0.8445], ["H", 0.628, 0.0352, 0.8505], ["H", 0.9538, 0.7355, 0.8783], ["H", 0.2363, 0.7381, 0.9218]]}, "definitions": "The barrier for holes is the channel's valence edge less the insulator's, and that for electrons is the insulator's conduction edge less the channel's. By our own rule, the glass's valence edge passes over one filled level for every 20 anions, which in oxides usually puts it 0.2 to 0.7 eV under the highest, and with nitrogen can put it further. Its conduction edge passes over up to as many empty levels that are spread over fewer than ten atoms.", "run_times": ["r²SCAN and HSE06 on the channel in our DFT code, 2 runs (3 to 12 atoms): 8 to 30 s each on 16 vCPUs (AMD EPYC, Intel Xeon).", "melt, quench and vibrations of the glass with PET-MAD, 6 runs (116 atoms): 1,118 to 2,377 s each on 4 vCPUs (AMD EPYC, Intel Xeon).", "r²SCAN relaxation of the glass in our DFT code, 6 runs (116 atoms): 289 to 874 s each on 16 vCPUs (AMD EPYC, Intel Xeon).", "levels of the glass in our DFT code, once with HSE06 and twice with dielectric-dependent PBE0, 6 runs (116 atoms): 383 to 644 s each on 16 vCPUs (AMD EPYC, Intel Xeon).", "melt and quench of the film with PET-MAD, 16 runs (128 atoms): 2,256 to 2,701 s each on 4 vCPUs (AMD EPYC).", "relaxation of the sheet on the film with PET-MAD and D3, 16 runs (164 atoms): 298 to 764 s each on 4 vCPUs (AMD EPYC).", "r²SCAN+rVV10 relaxation of the stack in our DFT code, 16 runs (164 atoms): 52 to 127 s each on 16 vCPUs (AMD EPYC)."]}